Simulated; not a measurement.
{"formula": "Sc2RhAu", "space_group": "P4/mmm", "property": "Mössbauer parameters", "of": {"nucleus": "197Au"}, "method": {"name": "r²SCAN", "program": "dft", "known_error": "Those of linear gold(I) were 11 to 38% too small, and those of square-planar gold(III) up to 1.9 mm/s off, most of all where the measured one is near zero."}, "notes": ["Spin–orbit coupling is left out, which can move the gradients at and beside Au. In our tests it moved some heavy elements' by next to nothing, and Bi's in Bi₂Se₃ by over half.", "The line was fitted to shifts from −1.47 to +2.45 mm/s, so one outside that range may be further off."], "caution": "Some of these results are doubtful; see the notes after them.", "values": {"sites": {"Au": {"isomer_shift_mm_per_s": null, "quadrupole_splitting_mm_per_s": -0.19}}}, "structure": {"cell": {"a": 3.251, "c": 6.805}, "sites": [["Sc", "2g", 0, 0, 0.2357], ["Rh", "1c", 0.5, 0.5, 0], ["Au", "1d", 0.5, 0.5, 0.5]], "relaxed_in": "r²SCAN", "starting_structure": "a calculated one from the Alexandria database"}, "ground_state": {"method": "r²SCAN", "program": "dft", "energy_above_hull_meV_per_atom": 27, "magnetic_order": "none"}, "notes_on_the_results": {"notes": ["The parameters are for atoms at rest. Velocities are for the γ ray of 77.3 keV. The splitting has the sign of eQVzz, for the ground level's tabulated quadrupole moment Q of +547 mb (Stone, IAEA, INDC(NDS)-0833, 2021).", "At Au the isomer shift comes out as +5.83 mm/s.", "At Au, a coarser mesh of k-points changes the quadrupole splitting by 0.05 mm/s.", "So its gradient, in 10²¹ V/m², isn't given as a value: Vzz = −1.82 along c and η = 0.06.", "By Löwdin's projections in the DFT code, Au's d orbitals hold 9.60 electrons, and dxy + dx²−y² − (dxz + dyz)/2 − dz² is +0.01, with z along the axis of Vzz. These counts move charge from anions to cations, so they compare only between sites with like neighbours, and to about 0.03 electron. A positive imbalance makes Vzz more positive, but uneven p orbitals, which aren't counted, often outweigh it.", "The isomer shift is against a source in Pt, from the density at the nucleus by a straight line that is fitted to the measured shifts of 12 sites. It misses those by nearly a fifth of their range, so the shift isn't given as a value.", "The remaining notes are on the crystal's structure and ground state.", "The crystal's relaxation began in space group Pmmm with 4 atoms in the primitive cell, and ended within 0.03 Å of the higher symmetry of space group P4/mmm."]}, "run_times": {"this_property": ["r²SCAN single point with electric field gradients (4 atoms, 13,750 k-points): 2.1 min on 4 vCPUs (Intel Xeon).", "r²SCAN single point with electric field gradients on a coarser k-mesh as a check (4 atoms, 5,460 k-points): 36 s on 4 vCPUs (Intel Xeon).", "r²SCAN single point (4 atoms, 2,940 k-points): 27 s on 4 vCPUs (AMD EPYC).", "Together these used 12 vCPU-minutes."]}}